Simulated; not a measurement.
{"formula": "Ca3AsBr3", "space_group": "Pm-3m", "property": "Seebeck coefficient against doping and temperature", "of": {"carriers": "electrons"}, "method": {"name": "Boltzmann equation at a constant relaxation time, on HSE06's bands with spin–orbit coupling, as our own script fitted them to its levels and r²SCAN's", "program": "The DFT code and BoltzTraP2 26.3.1", "known_error": "In our only tests with gaps over 1 eV in r²SCAN, on three oxides and TiCoSb, whose gaps reach 2.2 eV, it fell short of all 14 measured coefficients, typically by a third."}, "notes": ["BoltzTraP2 interpolated the bands from 69 k-points that symmetry leaves distinct, and misses further points near the edges by about 1 meV.", "Each mass is that of one parabolic band with as many electrons and the same conductivity or Seebeck coefficient.", "While one sign of carrier conducts, the coefficient depends on how the relaxation time changes with energy, and not on its length. The second set of values has scattering in proportion to the density of states, which in doped crystals missed measurements by more, nearly always falling short, and sometimes had the wrong sign.", "The highest power factor is sought among the dopings of 10¹⁷ to 10²¹ per cm³ that give the coefficient the carriers' own sign, and leave the Fermi level within 0.5 eV of the gap.", "Doping only moves the Fermi level in the static crystal's bands, which is crude at 10²¹ per cm³. Phonon drag and polarons are left out, and whether the crystal can be so doped or so heated isn't calculated.", "The remaining notes are on the crystal's structure and ground state.", "The gap in r²SCAN+rVV10 is typically 20 to 30% too narrow, by our tests."], "structure": {"cell": {"a": 5.889}, "sites": [["Ca", "3c", 0, 0.5, 0.5], ["As", "1b", 0.5, 0.5, 0.5], ["Br", "3d", 0.5, 0, 0]], "relaxed_in": "r²SCAN+rVV10", "starting_structure": "a calculated one from the Materials Project"}, "values": {"net_doping_per_cm3": [1e+18, 1e+19, 1e+20, 1e+21], "seebeck_coefficient_microvolt_per_K": {"300 K": [-512, -316, -138, -39], "600 K": [-605, -407, -217, -75], "900 K": [-660, -463, -269, -105]}, "seebeck_coefficient_with_scattering_by_density_of_states_microvolt_per_K": {"300 K": [-462, -268, -100, -16], "600 K": [-552, -355, -169, -42], "900 K": [-605, -408, -216, -69]}, "conductivity_over_relaxation_time_1e18_per_ohm_m_s": {"300 K": [0.059, 0.59, 5.8, 52], "600 K": [0.057, 0.57, 5.7, 52], "900 K": [0.055, 0.55, 5.5, 51]}, "fermi_level_above_the_conduction_band_bottom_eV": {"300 K": [-0.09, -0.03, 0.06, 0.29], "600 K": [-0.23, -0.11, 0.02, 0.28], "900 K": [-0.4, -0.22, -0.03, 0.26]}, "conductivity_mass_in_electron_masses": {"300 K": [0.48, 0.48, 0.48, 0.54], "600 K": [0.49, 0.49, 0.5, 0.55], "900 K": [0.51, 0.51, 0.51, 0.56]}, "seebeck_mass_in_electron_masses": {"300 K": [1.2, 1.2, 1.2, 1.3], "600 K": [1.2, 1.2, 1.2, 1.3], "900 K": [1.2, 1.2, 1.2, 1.3]}, "highest_power_factor_over_relaxation_time_1e10_W_per_m_K2_s": {"300 K": 11, "600 K": 32, "900 K": 58}, "doping_at_that_power_factor_per_cm3": {"300 K": 1e+20, "600 K": 4e+20, "900 K": 6e+20}, "seebeck_coefficient_at_that_power_factor_microvolt_per_K": {"300 K": -128, "600 K": -128, "900 K": -133}, "gap_of_these_bands_eV": 2.41}, "ground_state": {"method": "r²SCAN+rVV10", "program": "dft", "energy_above_hull_meV_per_atom": 0, "magnetic_order": "none"}, "notes_on_the_results": {"notes": ["The bands are r²SCAN's, corrected by a fit to HSE06's own levels at 47 k-points. Near the edges the fit misses a point that is left out of it by about 2 meV, on average.", "The bands have a gap of 2.41 eV, against a gap of 1.90 eV in r²SCAN with spin–orbit coupling.", "Within 0.3 eV of their bottom, the conduction bands have minima at Γ (one valley, shared by 3 bands)."]}, "run_times": {"this_property": ["r²SCAN single point, 2 runs (7 atoms): 6 s (54 k-points) and 9 s (256 k-points) on 4 vCPUs (AMD EPYC).", "r²SCAN single point with band energies, 2 runs (7 atoms, 54 k-points): 6 s (bands at 2 k-points) and 7 s (bands at 19 k-points) on 4 vCPUs (AMD EPYC).", "r²SCAN+SOC single point with band energies, 2 runs (7 atoms, 54 k-points): 15 s (bands at 6 k-points) and 23 s (bands at 19 k-points) on 4 vCPUs (Intel Xeon).", "r²SCAN+SOC single point with band energies, 2 runs (7 atoms, 54 k-points): 7 s (bands at 28 k-points) and 12 s (bands at 46 k-points) on 16 vCPUs (AMD EPYC).", "Gaussian-process model of a hybrid's correction to the bands, 3 runs: 1 s each on 4 vCPUs (Intel Xeon), summing to 3 s.", "HSE06+SOC single point with band energies, 2 runs (7 atoms, 32 k-points, light settings): 48 s (bands at 18 k-points) and 63 s (bands at 23 k-points) on 16 vCPUs (AMD EPYC).", "BoltzTraP2, band interpolation and Boltzmann transport (7 atoms, 7 bands, 69 irreducible k-points): 4 s on 4 vCPUs (Intel Xeon).", "BoltzTraP2, band interpolation and search for valleys (7 atoms, 7 bands, 69 irreducible k-points): 2 s on 4 vCPUs (Intel Xeon).", "Together these used 40 vCPU-minutes."]}}